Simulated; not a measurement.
{"material": "amorphous SiO₂/largely crystalline HfO₂ with an oxide layer of Tm", "family": "dipole layers between amorphous silica and largely crystalline hafnia", "design": {"dopant": "Tm", "codopant": null, "share": 50}, "added_cations_1e14_per_cm2": {"Tm": 7.26}, "method": "Learned potentials made this structure. NEP89 quenched the two films, and PET-MAD relaxed them, and then, with every mass set to 25 u, melted the middle of the stack at 5000 K, held it at 3200 K for 4.5 ps, cooled it to 1400 K in 9 ps and then to 100 K, and relaxed it. r²SCAN in our DFT code at 500 eV (PAW, Γ point, dipole correction) then relaxed it for up to 12 steps, towards 0.12 eV/Å. Atoms tagged 0 stayed where the potentials put them, and those tagged 2 moved as one body. The undoped stacks' and crystalline oxides' values were calculated beforehand in our DFT code, with the same PAW files. A threshold shift is the vacuum step of a blank, which is the same stack with a layer of HfO₂, less this stack's. The learned potential is poor for open 4f shells, so it melted Lu in place of Tm, and only the DFT relaxation tells the two apart. There Tm is trivalent, with its 4f electrons held in the core, so their levels are left out of the gap.", "check_against_measurements": "This method missed its check: for six elements, differences between mean shifts were 0.32 V off, where 0.25 was allowed and predicting no change gives 0.44. That supports a large change's direction, and not its size. The other quantities are unchecked. No measured shift was compared for Tm.", "limits": "There is no silicon channel, gate metal or fixed charge, and the layer was put at the interface by hand. The potentials have no explicit long-range electrostatics. PET-MAD's energies favour large dipoles more than r²SCAN's do, so it probably exaggerates differences between layers. The slab's free faces can set its gap. The melt's height is fixed by an assumed volume for each oxide, which the added thickness mostly repeats.", "note": "This is one small glass. Its step scatters from glass to glass by 0.6 to 1.2 V, depending on the layer, so only the mean of many is a prediction. A state's shares are as our DFT code divides it among the atoms, and another division would give other shares.", "caution": "Some of these results are doubtful; see the notes after them.", "zero_of_the_shifts": "The blank only adds HfO₂ to HfO₂, which should shift nothing, yet its vacuum step lies 0.26 ± 0.05 V from that of the stack with no layer, for an unknown cause. So the zero of these shifts is unsure by about that much, and those from the blank were mostly more negative than the measured ones.", "threshold_shift_of_all_cells_V": {"mean": -0.266, "standard_error": 0.083, "cells": 126, "mean_from_the_stack_with_no_layer": -0.01}, "r2SCAN": {"vacuum_step_hafnia_less_silica_eV": -2.072, "slab_gap_eV": 3.414, "highest_filled_state_shares": {"O": 0.95, "Si": 0.01, "Hf": 0.0, "Tm": 0.03}, "lowest_empty_state_shares": {"O": 0.43, "Si": 0.0, "Hf": 0.57, "Tm": 0.0}, "threshold_shift_V": 0.572, "largest_force_left_eV_per_angstrom": 0.086, "dopants": {"Tm": {"effective_coordination_number": 5.59, "oxygen_bond_angstrom": 2.238, "share_of_its_oxygens_on_Si": 0.59, "share_of_its_oxygens_on_Hf": 0.5}}, "Si_O_Si_bridges": 40, "oxygens_on_one_Si": 16, "O_O_bonds": 0}, "structure_from_the_learned_potentials": {"cell_angstrom": [10.5, 10.5, 29.0], "elements": "O Si O O O O Si O O O Si O O O Si O O Si O Si O Si O O O Si O Si Si O Si Si O O O O Si O O O O O Si O O O O O Si Si Si Si O O O O O O O O Si O O Si Si Si O O Si O Si O O Hf O Hf Hf Hf Hf O Hf O Hf Hf O O Hf O Hf O Hf O Hf O O Hf O O O Hf O Hf O O O O O O O O O O Hf O O O O O O O O O O O Hf Hf Hf O Hf O O Hf O O O O Hf O Hf O Hf O O O O Tm O Tm Tm Tm O Tm O O O O Tm O O O O Tm Tm O", "tags": "01010000100110100100010101110100001000111101111011010101101111101001001111221122122112121211222211111221222112212122211112221221111212111222212111111111111111111111", "positions_angstrom": [[2.121, 7.28, 5.251], [6.539, 8.514, 9.994], [10.264, 1.556, 7.986], [3.543, 2.685, 11.547], [2.691, 8.242, 7.74], [8.355, 8.876, 6.805], [4.831, 10.38, 6.135], [0.05, 10.174, 6.025], [6.497, 1.063, 12.498], [6.27, 8.581, 8.373], [0.687, 0.964, 6.762], [2.6, 9.998, 16.248], [1.369, 2.533, 9.967], [10.127, 7.461, 5.622], [6.21, 0.075, 16.526], [0.096, 8.623, 8.038], [5.405, 4.219, 6.401], [5.908, 5.506, 10.129], [1.073, 3.748, 7.591], [0.381, 2.865, 8.745], [3.674, 9.359, 5.556], [8.704, 3.926, 10.619], [3.021, 3.514, 5.728], [8.857, 0.07, 12.233], [0.8, 4.905, 5.267], [7.128, 4.583, 14.83], [7.709, 3.853, 16.269], [3.483, 4.313, 11.867], [0.868, 6.426, 5.835], [4.25, 0.164, 12.96], [1.425, 3.586, 6.015], [3.498, 0.993, 8.357], [4.831, 1.484, 5.66], [4.603, 10.494, 7.727], [8.099, 8.78, 10.366], [6.742, 6.724, 6.644], [9.913, 8.779, 6.576], [4.023, 2.496, 7.959], [3.236, 0.745, 9.912], [1.554, 7.291, 9.892], [8.944, 8.197, 12.979], [8.412, 2.635, 11.553], [6.857, 8.356, 6.887], [8.446, 5.202, 14.167], [2.506, 8.62, 12.108], [9.5, 3.549, 9.268], [9.772, 4.895, 11.351], [1.055, 6.288, 7.453], [1.297, 7.969, 11.352], [0.683, 5.132, 12.083], [1.317, 7.613, 8.343], [9.076, 9.058, 11.624], [0.813, 2.128, 5.612], [0.084, 9.011, 11.081], [2.126, 0.716, 7.505], [3.778, 3.392, 16.642], [6.289, 9.046, 13.492], [6.137, 9.443, 5.891], [7.288, 4.648, 10.27], [1.58, 0.96, 12.114], [5.662, 10.081, 12.442], [4.757, 4.946, 11.116], [6.189, 7.035, 10.543], [5.452, 5.758, 7.014], [8.097, 1.483, 12.621], [3.242, 7.932, 6.223], [4.287, 6.706, 6.407], [5.69, 9.578, 10.885], [4.372, 2.923, 6.416], [5.309, 5.519, 8.621], [2.355, 1.663, 10.941], [6.416, 3.436, 13.959], [4.246, 5.376, 20.129], [7.635, 4.63, 18.194], [2.481, 3.517, 21.728], [4.232, 4.932, 22.214], [4.448, 4.307, 18.3], [9.611, 1.812, 19.893], [4.231, 10.179, 22.227], [5.986, 6.044, 21.934], [6.128, 6.887, 19.871], [9.48, 3.514, 21.732], [0.731, 4.929, 22.214], [2.622, 6.602, 19.637], [2.772, 1.922, 14.654], [2.481, 0.792, 21.931], [0.456, 4.556, 18.278], [4.23, 8.805, 23.699], [0.738, 0.07, 17.461], [7.728, 3.556, 23.687], [3.524, 1.418, 16.341], [5.868, 5.816, 18.114], [9.482, 2.263, 23.316], [2.481, 8.766, 21.744], [4.228, 3.56, 23.685], [0.732, 10.177, 22.227], [0.718, 0.419, 20.108], [7.405, 8.079, 18.947], [5.296, 0.99, 15.487], [1.912, 7.873, 16.027], [2.543, 5.182, 18.162], [7.733, 4.929, 22.217], [0.731, 6.364, 23.745], [6.11, 5.747, 15.28], [4.232, 1.12, 23.744], [5.979, 3.519, 21.73], [5.979, 8.767, 21.744], [0.848, 5.697, 20.019], [7.723, 1.063, 20.135], [0.732, 1.119, 23.746], [0.734, 3.558, 23.684], [3.598, 4.323, 13.472], [2.482, 7.51, 23.323], [4.387, 7.874, 19.716], [7.737, 6.363, 23.747], [9.481, 0.786, 21.936], [5.984, 0.792, 21.933], [9.319, 5.9, 17.799], [6.264, 3.2, 18.59], [0.084, 0.559, 15.687], [9.167, 3.492, 18.767], [9.483, 6.042, 21.929], [9.48, 8.763, 21.742], [4.232, 6.365, 23.743], [5.825, 1.607, 19.774], [7.73, 10.177, 22.229], [5.982, 2.267, 23.314], [0.662, 4.541, 13.564], [2.414, 1.745, 20.037], [0.058, 8.74, 17.573], [2.519, 0.966, 18.164], [2.482, 2.268, 23.313], [4.055, 2.771, 19.565], [2.48, 6.044, 21.929], [5.588, 9.062, 16.644], [3.51, 7.621, 15.012], [8.837, 7.808, 17.596], [7.732, 1.118, 23.749], [9.483, 7.51, 23.323], [0.732, 8.805, 23.699], [5.983, 7.512, 23.325], [5.547, 0.642, 17.964], [7.727, 8.804, 23.701], [2.455, 7.93, 18.088], [8.504, 7.928, 15.688], [5.574, 7.68, 14.954], [2.065, 4.833, 11.288], [4.047, 9.4, 18.341], [2.041, 4.208, 15.12], [2.251, 10.11, 13.552], [7.771, 0.185, 16.263], [9.89, 6.64, 14.256], [1.035, 6.104, 15.805], [0.949, 2.972, 19.526], [0.667, 8.684, 14.616], [9.654, 1.101, 18.043], [4.772, 2.278, 13.549], [7.52, 5.347, 20.124], [4.209, 0.238, 20.155], [8.641, 1.611, 14.123], [0.552, 3.416, 16.588], [9.108, 9.796, 14.591], [9.2, 2.216, 16.126], [0.68, 6.757, 12.317]]}, "structure_after_r2SCAN": {"cell_angstrom": [10.5, 10.5, 29.0], "elements": "O Si O O O O Si O O O Si O O O Si O O Si O Si O Si O O O Si O Si Si O Si Si O O O O Si O O O O O Si O O O O O Si Si Si Si O O O O O O O O Si O O Si Si Si O O Si O Si O O Hf O Hf Hf Hf Hf O Hf O Hf Hf O O Hf O Hf O Hf O Hf O O Hf O O O Hf O Hf O O O O O O O O O O Hf O O O O O O O O O O O Hf Hf Hf O Hf O O Hf O O O O Hf O Hf O Hf O O O O Tm O Tm Tm Tm O Tm O O O O Tm O O O O Tm Tm O", "tags": "01010000100110100100010101110100001000111101111011010101101111101001001111221122122112121211222211111221222112212122211112221221111212111222212111111111111111111111", "positions_angstrom": [[2.121, 7.28, 5.251], [6.538, 8.581, 9.982], [10.264, 1.556, 7.986], [3.517, 2.814, 11.47], [2.691, 8.242, 7.74], [8.355, 8.876, 6.805], [4.831, 10.38, 6.135], [0.05, 10.174, 6.025], [6.466, 1.274, 12.307], [6.27, 8.581, 8.373], [0.687, 0.964, 6.762], [2.624, 10.298, 16.07], [1.351, 2.588, 9.974], [10.127, 7.461, 5.622], [6.229, 0.407, 16.404], [0.096, 8.623, 8.038], [5.405, 4.219, 6.401], [5.925, 5.594, 10.105], [1.073, 3.748, 7.591], [0.381, 2.865, 8.745], [3.674, 9.359, 5.556], [8.74, 4.081, 10.533], [3.021, 3.514, 5.728], [8.821, 0.246, 12.081], [0.8, 4.905, 5.267], [7.111, 4.827, 14.664], [7.759, 4.151, 16.092], [3.456, 4.446, 11.766], [0.868, 6.426, 5.835], [4.258, 0.324, 12.904], [1.425, 3.586, 6.015], [3.498, 0.993, 8.357], [4.831, 1.484, 5.66], [4.603, 10.494, 7.727], [8.106, 8.856, 10.306], [6.742, 6.724, 6.644], [9.913, 8.779, 6.576], [4.023, 2.496, 7.959], [3.225, 0.785, 9.922], [1.582, 7.389, 9.904], [9.0, 8.408, 12.899], [8.464, 2.818, 11.49], [6.857, 8.356, 6.887], [8.374, 5.527, 13.973], [2.486, 8.798, 12.129], [9.514, 3.616, 9.208], [9.797, 5.075, 11.239], [1.055, 6.288, 7.453], [1.309, 8.162, 11.31], [0.676, 5.334, 12.006], [1.317, 7.613, 8.343], [9.1, 9.228, 11.518], [0.813, 2.128, 5.612], [0.11, 9.202, 10.974], [2.126, 0.716, 7.505], [3.763, 3.714, 16.536], [6.402, 9.358, 13.476], [6.137, 9.443, 5.891], [7.325, 4.783, 10.198], [1.571, 1.101, 12.125], [5.676, 10.273, 12.372], [4.782, 5.018, 11.082], [6.174, 7.117, 10.551], [5.452, 5.758, 7.014], [8.067, 1.653, 12.487], [3.242, 7.932, 6.223], [4.287, 6.706, 6.407], [5.694, 9.663, 10.858], [4.372, 2.923, 6.416], [5.309, 5.519, 8.621], [2.356, 1.742, 10.923], [6.448, 3.656, 13.795], [4.271, 5.799, 19.95], [7.656, 5.043, 17.983], [2.496, 4.053, 21.54], [4.246, 5.467, 22.026], [4.466, 4.737, 18.124], [9.658, 2.276, 19.649], [4.246, 10.714, 22.04], [6.0, 6.579, 21.746], [6.115, 7.298, 19.678], [9.495, 4.049, 21.544], [0.746, 5.464, 22.026], [2.609, 7.018, 19.492], [2.81, 2.205, 14.572], [2.496, 1.327, 21.744], [0.473, 5.055, 17.937], [4.245, 9.34, 23.512], [0.775, 0.367, 17.196], [7.742, 4.092, 23.499], [3.602, 1.738, 16.236], [5.895, 6.255, 17.911], [9.497, 2.798, 23.128], [2.495, 9.301, 21.556], [4.242, 4.095, 23.497], [0.747, 10.712, 22.04], [0.734, 0.904, 19.977], [7.35, 8.567, 18.834], [5.361, 1.305, 15.324], [1.921, 8.079, 16.014], [2.608, 5.671, 17.965], [7.748, 5.465, 22.03], [0.746, 6.899, 23.557], [6.041, 5.92, 15.169], [4.246, 1.656, 23.556], [5.993, 4.054, 21.542], [5.994, 9.302, 21.556], [0.846, 6.093, 19.808], [7.754, 1.529, 19.916], [0.747, 1.655, 23.558], [0.749, 4.093, 23.497], [3.59, 4.498, 13.362], [2.496, 8.046, 23.136], [4.365, 8.28, 19.584], [7.752, 6.898, 23.56], [9.496, 1.322, 21.749], [5.998, 1.327, 21.746], [9.255, 6.365, 17.597], [6.28, 3.633, 18.409], [0.092, 0.817, 15.441], [9.208, 3.937, 18.529], [9.497, 6.577, 21.742], [9.494, 9.298, 21.555], [4.246, 6.9, 23.556], [5.843, 2.048, 19.577], [7.745, 10.712, 22.042], [5.996, 2.803, 23.127], [0.641, 4.828, 13.528], [2.407, 2.199, 19.806], [-0.049, 9.107, 17.378], [2.528, 1.292, 17.993], [2.497, 2.803, 23.126], [4.074, 3.21, 19.392], [2.495, 6.579, 21.741], [5.567, 9.419, 16.568], [3.568, 7.775, 15.106], [8.705, 8.261, 17.432], [7.746, 1.653, 23.562], [9.498, 8.045, 23.136], [0.746, 9.34, 23.512], [5.998, 8.048, 23.137], [5.531, 1.068, 17.781], [7.741, 9.339, 23.513], [2.34, 8.434, 18.048], [8.263, 8.217, 15.545], [5.697, 7.931, 14.944], [2.04, 4.98, 11.213], [4.031, 9.808, 18.227], [2.117, 4.441, 15.014], [2.256, 10.308, 13.592], [7.807, 0.438, 16.226], [9.908, 6.856, 14.183], [0.979, 6.296, 15.94], [1.004, 3.434, 19.238], [0.673, 8.815, 14.608], [9.759, 1.484, 17.842], [4.806, 2.484, 13.408], [7.528, 5.79, 19.927], [4.235, 0.687, 19.98], [8.548, 1.751, 14.007], [0.572, 3.693, 16.417], [9.02, 10.03, 14.447], [9.241, 2.512, 15.945], [0.665, 6.953, 12.257]]}, "notes_on_the_results": {"known_limit": "Where our DFT code holds a lanthanide's 4f shell in the core, it uses pslibrary's PAW files with an added f projector. That projector was set by agreement with VASP, so a repeat in VASP isn't wholly independent. "}, "run_times": ["melt and quench of 2 cells with the learned potential PET-MAD, 64 runs (164 atoms): 2,026 to 4,630 s each on 4 vCPUs (AMD EPYC, Intel Xeon).", "r²SCAN relaxation in our DFT code, 127 runs (164 atoms): 117 to 1,345 s each on 16 vCPUs (AMD EPYC, Intel Xeon).", "HSE06 single point in our DFT code, 4 runs (164 atoms): 503 to 930 s each on 16 vCPUs (AMD EPYC, Intel Xeon)."]}